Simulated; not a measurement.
{"formula": "MnPtAu2", "space_group": "P4/mmm", "property": "orbital make-up of the electronic states", "method": {"name": "r²SCAN, with Löwdin's projections of the states", "program": "our DFT code", "known_error": "In our tests on 61 crystals, our DFT code and VASP agreed within 0.05 eV on a centre and 1 point on a share nine times in ten, but another choice of orbitals often changes a share by 10 to 60% of itself, and typically moves a centre by 0.1 eV, or by 0.3 for an early metal's d and 0.7 for a metal's p."}, "notes": ["Our DFT code projects the states on free atoms' orbitals, made orthogonal by Löwdin's method, and our own script averages over energy, so counts and shares are approximate.", "A shell's centre is the mean energy of the middle 80% of its filled states, over all its element's atoms, and its marks are the means around their 10% and 90% points. Its count includes its share of the bonds, so a formally empty shell has one too.", "Energies are from the Fermi level, and states are counted down to −12 eV. A shell may have gaps between its marks, so its centre is a mean and needn't be a level. Weight in a distant band can pull a mark far out, and the centre too.", "Densities of states are of both spins, and are converged to about 5%, except beside narrow peaks and in dips. Those at the Fermi level are averaged over about 0.1 eV, so beside a steep edge they take in its tail.", "These states are calculated without spin–orbit coupling, which would split Au 5d and Pt 5d.", "The remaining notes are on the crystal's structure and ground state.", "r²SCAN can give a metal moments that are too large, or that the real one lacks, and can choose the wrong order."], "caution": "Some of these results are doubtful; see the notes after them.", "structure": {"cell": {"a": 4.001, "c": 4.051}, "sites": [["Mn", "1a", 0, 0, 0], ["Pt", "1c", 0.5, 0.5, 0], ["Au", "2e", 0, 0.5, 0.5]], "relaxed_in": "r²SCAN", "starting_structure": "a calculated one from the Alexandria database"}, "values": {"filled_shells": {"Mn 3d": {"electrons_per_atom": 5.4, "centre_eV": -3.45, "lower_mark_eV": -5.6, "upper_mark_eV": -1.8}, "Pt 5d": {"electrons_per_atom": 9.2, "centre_eV": -3.11, "lower_mark_eV": -6.0, "upper_mark_eV": -1.5}, "Au 5d": {"electrons_per_atom": 9.7, "centre_eV": -4.96, "lower_mark_eV": -6.7, "upper_mark_eV": -2.4}}, "states_at_the_fermi_level_per_eV_per_atom": 0.2, "mean_states_per_eV_per_atom_in_ranges_from_the_fermi_level": {"−1.5 to 0 eV": 0.4, "−0.3 to 0 eV": 0.19, "0 to 0.3 eV": 0.21, "0 to 1.5 eV": 0.46}, "shares_at_the_fermi_level_percent": {"Au 5d": 17, "Mn 3d": 12, "Pt 5d": 11, "the rest": 60}, "states_at_the_fermi_level_per_eV_per_atom_of_its_element": {"Mn 3d": 0.096, "Pt 5d": 0.087, "Au 5d": 0.066}}, "ground_state": {"method": "r²SCAN", "program": "our DFT code", "energy_above_hull_meV_per_atom": 42, "magnetic_order": "antiferromagnetic"}, "notes_on_the_results": {"notes": ["Within 1.5 eV of the Fermi level the density of states, per eV and atom and averaged over about 0.1 eV, is highest (0.91) at the lower end of that range. Within 1.5 eV of the Fermi level it is lowest (0.16) at −0.40 eV.", "The rest of the states lies in shells that aren't named, such as most elements' outer s, or in no orbital, as between the atoms. At the Fermi level it is so large that the named shells are a poor description. Most metals' empty p shells aren't projected on, so their neighbours' counts and shares take in part of that weight.", "The remaining notes are on the crystal's structure and ground state.", "In its magnetic order, a distortion strains the crystal by up to 0.4%, which is averaged out in the structure that is given."]}, "run_times": {"this_property": ["Our DFT code, r²SCAN single point with density of states (8 atoms, 405 k-points, 2,304-point k-mesh for the density of states, spin-polarised): 45 s on 16 vCPUs (Intel Xeon)."]}}